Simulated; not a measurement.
{"material": "amorphous SiO₂/largely crystalline HfO₂ with an oxide layer of 50% Gd and 50% Nb", "family": "dipole layers between amorphous silica and largely crystalline hafnia", "design": {"dopant": "Nb", "codopant": "Gd", "share": 50}, "added_cations_1e14_per_cm2": {"Gd": 3.63, "Nb": 3.63}, "method": "Learned potentials made this structure. NEP89 quenched the two films, and PET-MAD relaxed them, and then, with every mass set to 25 u, melted the middle of the stack at 5000 K, held it at 3200 K for 4.5 ps, cooled it to 1400 K in 9 ps and then to 100 K, and relaxed it. r²SCAN in VASP at 420 eV (PAW, Γ point, dipole correction) then relaxed it for up to 12 steps, towards 0.12 eV/Å. Atoms tagged 0 stayed where the potentials put them, and those tagged 2 moved as one body. A threshold shift is the vacuum step of a blank, which is the same stack with a layer of HfO₂, less this stack's. The learned potential is poor for open 4f shells, so it melted Y in place of Gd, and only the DFT relaxation tells the two apart. There Gd is trivalent, with its 4f electrons held in the core, so their levels are left out of the gap. Our DFT code has no PAW file of Eu, Gd or Yb with 4f in the core, so VASP calculated these cells. The undoped ones are our DFT code's.", "check_against_measurements": "This method missed its check: for six elements, differences between mean shifts were 0.32 V off, where 0.25 was allowed and predicting no change gives 0.44. That supports a large change's direction, and not its size. The other quantities are unchecked. Measured with Gd alone, in other stacks: about −0.35 V from a cap of unknown dose, though +0.11 V without the gate's silicon overlayer (Caraveo-Frescas et al., Applied Physics Letters, 2012). No measured shift was compared for Nb.", "limits": "There is no silicon channel, gate metal or fixed charge, and the layer was put at the interface by hand. The potentials have no explicit long-range electrostatics. PET-MAD's energies favour large dipoles more than r²SCAN's do, so it probably exaggerates differences between layers. The slab's free faces can set its gap. The melt's height is fixed by an assumed volume for each oxide, which the added thickness mostly repeats.", "note": "This is one small glass. Its step scatters from glass to glass by 0.6 to 1.2 V, depending on the layer, so only the mean of many is a prediction. A state's shares are of its weight inside VASP's PAW spheres, and another division would give other shares.", "zero_of_the_shifts": "The blank only adds HfO₂ to HfO₂, which should shift nothing, yet its vacuum step lies 0.26 ± 0.05 V from that of the stack with no layer, for an unknown cause. So the zero of these shifts is unsure by about that much, and those from the blank were mostly more negative than the measured ones. This layer's mean shift is negative from the blank and positive from the stack with no layer, so the calculation doesn't show which way it moves a threshold.", "threshold_shift_of_all_cells_V": {"mean": -0.213, "standard_error": 0.074, "cells": 127, "mean_from_the_stack_with_no_layer": 0.05}, "r2SCAN": {"vacuum_step_hafnia_less_silica_eV": -1.352, "slab_gap_eV": 3.056, "highest_filled_state_shares": {"O": 0.95, "Si": 0.02, "Hf": 0.0, "Gd": 0.02, "Nb": 0.01}, "lowest_empty_state_shares": {"O": 0.13, "Si": 0.0, "Hf": 0.02, "Gd": 0.01, "Nb": 0.83}, "threshold_shift_V": -0.439, "largest_force_left_eV_per_angstrom": 0.326, "dopants": {"Gd": {"effective_coordination_number": 4.84, "oxygen_bond_angstrom": 2.259, "share_of_its_oxygens_on_Si": 0.44, "share_of_its_oxygens_on_Hf": 0.28}, "Nb": {"effective_coordination_number": 4.81, "oxygen_bond_angstrom": 1.951, "share_of_its_oxygens_on_Si": 0.33, "share_of_its_oxygens_on_Hf": 0.43}}, "Si_O_Si_bridges": 41, "oxygens_on_one_Si": 13, "O_O_bonds": 0}, "structure_from_the_learned_potentials": {"cell_angstrom": [10.5, 10.5, 29.0], "elements": "O O Si O Si O Si O O O O Si O Si O O Si O O O O O O Si O O O O Si O O O Si Si Si O O Si O O Si O Si O O Si Si O O Si O Si Si O Si Si O O O O O O O O O O O Si O O Si Si Hf O O Hf O Hf Hf O O O O O O Hf O Hf O O O O O Hf Hf O Hf Hf O O Hf Hf O O Hf Hf Hf O O Hf O Hf O O O O O O Hf Hf O O O Hf O Hf O O O O O O O O O O O O Hf O O O Hf Hf O Gd Gd Nb O Nb O O Nb Gd Gd O O O O O O O Nb O O O O O", "tags": "111000110001001010101111110011110111101001001100010100001011100110110101222222112212222211212222122111211211212111222212121211211121111121121121111111111111111111111111", "positions_angstrom": [[7.021, 2.681, 10.251], [3.687, 7.658, 11.574], [0.624, 6.2, 10.692], [10.055, 2.446, 8.828], [4.059, 4.326, 5.878], [10.076, 6.903, 7.669], [3.022, 6.625, 12.648], [6.988, 0.284, 11.572], [9.13, 8.247, 5.791], [6.52, 6.773, 7.633], [8.006, 0.011, 5.723], [4.003, 7.79, 9.975], [5.602, 4.932, 5.812], [1.937, 6.441, 5.57], [1.189, 7.312, 9.623], [5.473, 0.71, 6.46], [3.417, 4.533, 14.568], [7.048, 4.171, 7.865], [3.708, 5.458, 15.892], [9.766, 10.467, 7.576], [9.103, 0.443, 10.039], [5.594, 7.917, 9.759], [3.446, 9.18, 9.255], [3.4, 0.374, 9.235], [3.582, 6.288, 9.383], [9.877, 6.843, 11.418], [3.003, 5.303, 5.032], [2.064, 6.485, 7.195], [8.572, 0.181, 11.53], [4.381, 3.246, 14.787], [2.158, 3.826, 9.31], [3.95, 5.406, 13.225], [3.913, 1.186, 6.304], [8.57, 7.742, 11.19], [6.347, 3.56, 9.182], [10.41, 9.899, 14.523], [1.739, 5.96, 11.847], [9.46, 9.825, 6.086], [7.522, 7.024, 12.181], [7.665, 1.368, 7.917], [1.809, 9.397, 5.827], [8.108, 7.798, 9.63], [6.841, 5.403, 6.809], [6.835, 9.361, 7.836], [8.983, 9.151, 11.814], [0.606, 3.381, 9.736], [6.793, 7.977, 8.691], [0.389, 10.054, 5.302], [3.007, 0.001, 5.595], [10.478, 0.779, 13.76], [3.948, 2.685, 5.586], [3.465, 4.722, 8.929], [1.074, 7.456, 8.03], [0.328, 6.162, 5.265], [9.141, 1.09, 8.592], [9.542, 6.713, 6.143], [1.471, 0.916, 12.988], [3.537, 4.511, 7.358], [4.867, 4.049, 9.478], [8.377, 4.797, 13.549], [0.008, 4.874, 9.97], [3.166, 1.264, 7.75], [1.465, 8.93, 7.39], [0.816, 2.68, 11.183], [0.964, 6.33, 16.157], [2.218, 7.992, 5.065], [9.334, 1.067, 12.647], [8.02, 6.378, 13.59], [8.254, 5.712, 6.03], [2.134, 0.717, 10.221], [6.946, 0.243, 6.966], [2.011, 1.647, 11.572], [9.627, 8.815, 23.531], [2.624, 2.317, 21.962], [7.872, 4.721, 23.958], [7.876, 0.907, 22.442], [9.622, 2.32, 21.959], [4.374, 0.907, 22.446], [4.294, 5.152, 18.662], [7.805, 3.723, 20.201], [2.624, 7.565, 21.946], [0.875, 9.959, 23.963], [2.712, 4.008, 18.223], [7.878, 9.964, 23.964], [9.626, 5.038, 22.143], [6.126, 8.816, 23.535], [6.124, 10.292, 22.153], [0.877, 6.153, 22.426], [6.14, 1.305, 18.268], [4.369, 6.667, 20.232], [4.372, 9.963, 23.968], [10.111, 8.886, 18.117], [9.63, 7.566, 21.943], [2.626, 3.571, 23.544], [6.125, 3.574, 23.539], [7.873, 2.278, 23.915], [2.524, 2.622, 19.8], [9.624, 3.572, 23.541], [9.627, 10.292, 22.147], [6.045, 6.545, 18.274], [4.31, 0.252, 18.13], [7.754, 5.003, 18.517], [4.377, 2.276, 23.919], [5.915, 4.001, 18.342], [6.305, 7.791, 19.864], [0.875, 0.906, 22.441], [9.514, 2.492, 19.828], [9.582, 6.057, 18.348], [0.875, 7.517, 23.901], [9.718, 7.64, 19.725], [0.876, 4.715, 23.959], [0.937, 5.1, 17.978], [0.641, 3.666, 19.582], [5.826, 9.347, 18.688], [6.125, 5.039, 22.138], [7.878, 7.523, 23.897], [6.12, 2.318, 21.959], [2.627, 5.036, 22.145], [2.497, 7.68, 19.875], [7.876, 6.156, 22.424], [7.896, 2.788, 15.53], [4.377, 4.72, 23.959], [7.835, 6.408, 20.226], [2.625, 8.814, 23.534], [0.907, 1.178, 20.374], [7.66, 10.438, 18.462], [0.871, 2.272, 23.916], [2.982, 9.337, 18.902], [6.572, 6.515, 14.413], [2.452, 1.273, 18.305], [6.127, 7.568, 21.945], [0.846, 8.905, 20.262], [8.65, 3.201, 18.029], [9.909, 1.08, 18.366], [7.841, 1.103, 20.213], [2.69, 6.59, 18.123], [4.379, 7.522, 23.897], [7.685, 8.272, 16.62], [6.037, 2.596, 19.856], [2.625, 10.29, 22.15], [0.934, 6.36, 20.179], [4.337, 1.264, 20.202], [4.376, 6.154, 22.424], [1.026, 10.312, 18.812], [6.098, 2.794, 12.73], [3.478, 1.272, 14.399], [10.027, 8.387, 15.926], [5.455, 1.408, 11.758], [0.113, 3.841, 16.678], [9.229, 2.086, 16.478], [7.312, 5.35, 16.5], [1.822, 8.852, 16.435], [6.411, 7.062, 16.276], [6.51, 3.984, 14.473], [10.451, 4.783, 14.725], [10.421, 1.986, 14.879], [4.82, 0.304, 13.087], [4.634, 7.858, 16.265], [8.357, 0.405, 16.614], [4.264, 3.839, 20.205], [9.288, 6.949, 14.416], [8.047, 8.885, 19.799], [2.756, 7.367, 15.97], [3.434, 2.204, 12.03], [2.582, 7.41, 14.031], [4.75, 0.942, 9.894], [1.908, 4.106, 14.284], [4.125, 0.449, 16.248]]}, "structure_after_r2SCAN": {"cell_angstrom": [10.5, 10.5, 29.0], "elements": "O O Si O Si O Si O O O O Si O Si O O Si O O O O O O Si O O O O Si O O O Si Si Si O O Si O O Si O Si O O Si Si O O Si O Si Si O Si Si O O O O O O O O O O O Si O O Si Si Hf O O Hf O Hf Hf O O O O O O Hf O Hf O O O O O Hf Hf O Hf Hf O O Hf Hf O O Hf Hf Hf O O Hf O Hf O O O O O O Hf Hf O O O Hf O Hf O O O O O O O O O O O O Hf O O O Hf Hf O Gd Gd Nb O Nb O O Nb Gd Gd O O O O O O O Nb O O O O O", "tags": "111000110001001010101111110011110111101001001100010100001011100110110101222222112212222211212222122111211211212111222212121211211121111121121121111111111111111111111111", "positions_angstrom": [[7.144, 2.758, 10.262], [3.621, 7.604, 11.592], [0.504, 6.22, 10.657], [10.055, 2.446, 8.828], [4.059, 4.326, 5.878], [10.076, 6.903, 7.669], [2.816, 6.645, 12.649], [6.834, 0.181, 11.517], [9.13, 8.247, 5.791], [6.52, 6.773, 7.633], [8.006, 0.011, 5.723], [3.98, 7.75, 9.99], [5.602, 4.932, 5.812], [1.937, 6.441, 5.57], [1.117, 7.344, 9.632], [5.473, 0.71, 6.46], [2.957, 4.57, 14.641], [7.048, 4.171, 7.865], [3.301, 5.474, 16.0], [9.766, 10.467, 7.576], [9.025, 0.472, 10.036], [5.568, 7.904, 9.74], [3.392, 9.136, 9.273], [3.293, 0.328, 9.208], [3.553, 6.254, 9.395], [9.729, 6.798, 11.42], [3.003, 5.303, 5.032], [2.064, 6.485, 7.195], [8.421, 0.202, 11.484], [3.877, 3.248, 14.807], [2.143, 3.81, 9.319], [3.667, 5.424, 13.358], [3.913, 1.186, 6.304], [8.512, 7.815, 11.139], [6.396, 3.583, 9.227], [9.979, 9.773, 14.35], [1.625, 5.936, 11.78], [9.46, 9.825, 6.086], [7.245, 7.284, 11.98], [7.665, 1.368, 7.917], [1.809, 9.397, 5.827], [8.141, 7.841, 9.561], [6.841, 5.403, 6.809], [6.835, 9.361, 7.836], [8.98, 9.206, 11.753], [0.572, 3.404, 9.711], [6.793, 7.977, 8.691], [0.389, 10.054, 5.302], [3.007, 0.001, 5.595], [10.205, 0.688, 13.696], [3.948, 2.685, 5.586], [3.466, 4.687, 8.937], [1.074, 7.456, 8.03], [0.328, 6.162, 5.265], [9.141, 1.09, 8.592], [9.542, 6.713, 6.143], [1.168, 0.765, 12.865], [3.537, 4.511, 7.358], [4.871, 4.013, 9.473], [7.743, 4.972, 13.231], [-0.043, 4.891, 9.902], [3.166, 1.264, 7.75], [1.465, 8.93, 7.39], [0.701, 2.685, 11.158], [0.341, 6.426, 15.99], [2.218, 7.992, 5.065], [9.072, 1.143, 12.626], [7.459, 6.544, 13.396], [8.254, 5.712, 6.03], [1.965, 0.654, 10.125], [6.946, 0.243, 6.966], [1.781, 1.53, 11.5], [8.93, 8.826, 23.269], [1.927, 2.329, 21.7], [7.176, 4.733, 23.695], [7.179, 0.919, 22.18], [8.925, 2.331, 21.697], [3.678, 0.919, 22.183], [3.636, 5.173, 18.276], [7.119, 3.734, 19.946], [1.927, 7.577, 21.684], [0.178, 9.971, 23.701], [1.988, 4.076, 18.009], [7.182, 9.975, 23.701], [8.929, 5.049, 21.881], [5.429, 8.828, 23.273], [5.427, 10.304, 21.891], [0.18, 6.164, 22.163], [5.48, 1.318, 18.074], [3.681, 6.658, 19.969], [3.675, 9.974, 23.706], [9.284, 9.118, 17.984], [8.934, 7.577, 21.681], [1.929, 3.582, 23.282], [5.428, 3.585, 23.277], [7.176, 2.289, 23.652], [1.845, 2.68, 19.557], [8.927, 3.583, 23.279], [8.93, 10.303, 21.885], [5.39, 6.569, 18.032], [3.668, 0.253, 18.038], [7.095, 5.039, 18.267], [3.68, 2.287, 23.657], [5.288, 4.04, 18.07], [5.6, 7.771, 19.636], [0.178, 0.918, 22.179], [8.834, 2.522, 19.575], [8.889, 6.202, 18.083], [0.178, 7.528, 23.639], [8.997, 7.724, 19.508], [0.179, 4.727, 23.697], [0.257, 5.182, 17.87], [-0.037, 3.715, 19.405], [5.142, 9.36, 18.523], [5.428, 5.05, 21.875], [7.181, 7.535, 23.634], [5.424, 2.33, 21.696], [1.93, 5.047, 21.883], [1.814, 7.695, 19.666], [7.179, 6.168, 22.161], [7.799, 3.089, 15.064], [3.68, 4.731, 23.697], [7.14, 6.41, 19.992], [1.928, 8.826, 23.271], [0.238, 1.19, 20.138], [6.967, 10.397, 18.196], [0.174, 2.284, 23.654], [2.34, 9.38, 18.805], [6.007, 6.777, 14.165], [1.838, 1.316, 18.098], [5.43, 7.58, 21.682], [0.162, 8.898, 19.997], [8.028, 3.281, 17.79], [9.466, 1.261, 18.058], [7.252, 1.086, 19.922], [1.989, 6.648, 17.92], [3.682, 7.534, 23.634], [6.985, 8.479, 16.535], [5.36, 2.645, 19.6], [1.928, 10.302, 21.888], [0.232, 6.379, 19.928], [3.676, 1.277, 20.011], [3.679, 6.166, 22.162], [0.397, 10.36, 18.594], [5.778, 2.737, 12.661], [3.075, 1.234, 14.342], [9.362, 8.413, 15.836], [5.225, 1.223, 11.812], [-0.452, 3.942, 16.515], [8.824, 2.155, 16.271], [6.704, 5.464, 16.253], [1.153, 8.958, 16.425], [5.759, 7.204, 16.064], [6.008, 4.085, 14.315], [9.831, 4.852, 14.539], [10.273, 1.795, 14.903], [4.59, 0.173, 13.192], [3.981, 7.964, 16.175], [7.701, 0.586, 16.41], [3.606, 3.823, 19.851], [8.708, 6.986, 14.319], [7.313, 8.881, 19.599], [2.094, 7.47, 15.906], [3.195, 2.047, 12.025], [2.201, 7.469, 13.937], [4.61, 0.904, 9.922], [1.43, 4.33, 14.294], [3.579, 0.304, 16.153]]}, "run_times": ["melt and quench of 2 cells with the learned potential PET-MAD, 64 runs (168 atoms): 2,176 to 6,065 s each on 4 vCPUs (AMD EPYC, Intel Xeon).", "r²SCAN relaxation in VASP, 128 runs (168 atoms): 936 to 8,833 s each on 16 vCPUs (AMD EPYC, Intel Xeon).", "HSE06 single point in VASP, 4 runs (168 atoms): 1,689 to 2,091 s each on 16 vCPUs (AMD EPYC)."]}